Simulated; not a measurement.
{"formula": "Ho2SiO4Se", "space_group": "Pbcm", "property": "effective masses", "method": {"name": "r²SCAN without spin–orbit coupling or phonons, as the bare bands' conductivity masses, averaged over each edge's carriers at 300 K", "program": "Our DFT code and BoltzTraP2 26.3.1", "known_error": "We have no test with 4f electrons in the core, and in our tests against HSE06 with spin–orbit coupling, r²SCAN's mean masses were 8% off for the electrons of 12 semiconductors and 13% off for the holes of nine, which were mostly too light."}, "notes": ["A carrier's mass is the harmonic mean over directions.", "The distance to the next band is the least at one k-point, among the states within 0.1 eV of the edge.", "Real 4f levels, which are left out, can lie within the gap, and then take the place of a band edge.", "The remaining notes are on the crystal's structure and ground state.", "Ho is calculated as trivalent, with its 4f electrons held in the core, so their moment and levels are left out. Its PAW file is pslibrary's, regenerated with an added f projector that was set by agreement with VASP.", "The gap in r²SCAN is usually too narrow, but the 4f levels that are left out, above all Pr's and Tb's, can really lie inside a wide gap, and make the real one narrower still."], "structure": {"cell": {"a": 5.971, "b": 6.891, "c": 10.724}, "sites": [["Ho", "4c", 0.1079, 0.25, 0], ["Ho", "4d", 0.3684, 0.5283, 0.25], ["Si", "4c", 0.6125, 0.25, 0], ["O", "8e", 0.2236, 0.5682, 0.0319], ["O", "8e", 0.4451, 0.2407, 0.6208], ["Se", "4d", 0.0756, 0.8731, 0.25]], "relaxed_in": "r²SCAN", "starting_structure": "a calculated one from the Materials Project"}, "values": {"electron_mass_mₑ": 1.5, "electron_masses_by_direction_mₑ": {"along a": 1.3, "along c": 1.4, "along b": 2.0}, "electron_density_of_states_mass_mₑ": 3.2, "effective_density_of_conduction_states_at_300_K_per_cm3": 1.5e+20, "conduction_bottom_at": "Γ", "distance_to_the_next_conduction_band_eV": 0.01, "hole_mass_mₑ": 0.94, "hole_masses_by_direction_mₑ": {"along b": 0.32, "along c": 19, "along a": 19}, "hole_density_of_states_mass_mₑ": 4.2, "effective_density_of_valence_states_at_300_K_per_cm3": 2.2e+20, "valence_top_at": "Γ", "distance_to_the_next_valence_band_eV": 0.0}, "ground_state": {"method": "r²SCAN", "program": "our DFT code", "energy_above_hull_meV_per_atom": 0, "magnetic_order_without_4f_moments": "none"}, "run_times": {"this_property": ["Our DFT code, r²SCAN single point with band energies, 6 runs (32 atoms, 24 k-points): from 17 s (bands at 30 k-points) to 56 s (bands at 174 k-points) on 16 vCPUs (AMD EPYC), summing to 4.2 min.", "Our DFT code, r²SCAN single point with band energies (32 atoms, 24 k-points, bands at 1 k-point): 17 s on 4 vCPUs (AMD EPYC).", "BoltzTraP2, band interpolation and Boltzmann transport (32 atoms, 6 bands, 671 irreducible k-points): 17 s on 4 vCPUs (Intel Xeon).", "Together these used 69 vCPU-minutes."]}}